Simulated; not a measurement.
{"formula": "C14H9CuNO5", "space_group": "P2_1", "property": "band gap and magnetic moments under pressure", "method": {"name": "r²SCAN+rVV10, from cells of slightly less and more volume with the shape and atoms relaxed, at 0 K", "program": "dft", "known_error": "In our tests of r²SCAN on nine mostly stiff crystals without moments, the gap's dE/d ln V was on average 1.0 eV from the measured one and its dE/dP 7 meV per GPa, though a soft crystal's error per GPa can be many times that, and those tests say nothing of a magnet's slopes."}, "notes": ["Its molecules, chains or layers are only weakly bound to one another, so the modulus, and any slope per GPa, is rough.", "The remaining notes are on the crystal's structure and ground state.", "r²SCAN binds monovalent Cu in oxides too weakly against divalent Cu and the metal, by about 0.1 eV for each Cu atom in our test against measurement. So it makes Cu₂O unstable against CuO and Cu, though the real one is stable.", "Without a U, the gap in r²SCAN+rVV10 of a compound with moments on an open d shell can be several times too narrow.", "r²SCAN+rVV10 can choose the wrong magnetic order, or give one to a crystal that really has none."], "caution": "Some of these results are doubtful; see the notes after them.", "structure": {"cell": {"a": 8.053, "b": 5.285, "c": 13.422, "beta": 98.33}, "sites": [["N", "2a", 0.0916, 0.0047, 0.2306], ["H", "2a", -0.0179, 0.7266, 0.3062], ["H", "2a", 0.0454, 0.5309, 0.0346], ["H", "2a", 0.0561, 0.2339, 0.4104], ["H", "2a", 0.1425, 0.5993, 0.7348], ["H", "2a", 0.1772, 0.9656, 0.8537], ["H", "2a", 0.1735, 0.3325, 0.5845], ["H", "2a", 0.1836, 0.6502, 0.2764], ["H", "2a", 0.3402, 0.5432, 0.4305], ["H", "2a", 0.4446, 0.6349, 0.6103], ["Cu", "2a", 0.4519, 0.4124, 0.8669], ["C", "2a", 0.047, 0.6523, 0.7801], ["C", "2a", 0.0657, 0.8495, 0.847], ["C", "2a", 0.0578, 0.3844, 0.0916], ["C", "2a", 0.1089, 0.7982, 0.3046], ["C", "2a", 0.1419, 0.1005, 0.4526], ["C", "2a", 0.188, 0.8775, 0.4085], ["C", "2a", 0.1965, 0.2281, 0.098], ["C", "2a", 0.2055, 0.1556, 0.5517], ["C", "2a", 0.2213, 0.0372, 0.1736], ["C", "2a", 0.3009, 0.7142, 0.4651], ["C", "2a", 0.312, 0.987, 0.6099], ["C", "2a", 0.3092, 0.2459, 0.0205], ["C", "2a", 0.3605, 0.7655, 0.5654], ["C", "2a", 0.3749, 0.0434, 0.7187], ["O", "2a", 0.263, 0.388, 0.9455], ["O", "2a", 0.3302, 0.2624, 0.7487], ["O", "2a", 0.3447, 0.8911, 0.1932], ["O", "2a", 0.4411, 0.1152, 0.0247], ["O", "2a", 0.4587, 0.8853, 0.772]], "relaxed_in": "r²SCAN+rVV10", "starting_structure": "a measured one from the Crystallography Open Database"}, "values": {"gap_slope_with_pressure_meV_per_GPa": 17.6, "gap_slope_with_log_volume_eV": -0.32, "least_direct_gap_slope_with_log_volume_eV": null, "log_moment_slope_with_log_volume": null, "hydrostatic_bulk_modulus_GPa": 18.3}, "ground_state": {"method": "r²SCAN+rVV10", "program": "dft", "energy_above_hull_meV_per_atom": 222, "band_gap_eV": 1.92, "magnetic_order": "ferromagnetic", "kind_of_order_is_decided_in_this_method": false}, "notes_on_the_results": {"notes": ["With 2% less and more volume (steps of 0.02 in ln V), and the shape and atoms relaxed, in the same magnetic order, the pressure changes by +0.40 and −0.33 GPa, which is a bulk modulus of 18.3 GPa. Each 1% of volume changes a by 0.00%, b by 0.99% and c by 0.04%, and the angles too.", "The r²SCAN+rVV10 gap changes by +7 meV when squeezed and by −6 meV when stretched, so dE/d ln V is −0.32 eV and dE/dP is 17.6 meV per GPa.", "The least direct gap changes by −16 meV when squeezed and by −1 meV when stretched. Those make no single slope. The squeezed side alone gives a dE/d ln V of 0.79 eV and the stretched side −0.06, and neither counts as a result.", "The moments are too weak for a slope, at 0.038 μB per atom. From the squeezed cell to the stretched one, the integral of the spin density's size is 0.038, 0.038 and 0.038 μB per atom.", "A slope of under 1 eV in the volume is within the method's error, so even its sign is unsure.", "The remaining notes are on the crystal's structure and ground state.", "The magnetic order is undecided, since the lowest states are too close to rank with confidence."]}, "run_times": {"this_property": ["r²SCAN+rVV10 relaxation in a fixed cell, 7 runs (60 atoms, 72 k-points, spin-polarised): from 41 s (1 step) to 5.0 min (9 steps) on 16 vCPUs, summing to 21 min.", "r²SCAN+rVV10 single point with band energies, 3 runs (60 atoms, 72 k-points, spin-polarised): from 45 s (bands at 36 k-points) to 91 s (bands at 37 k-points) on 16 vCPUs, summing to 3.0 min.", "Together these used 6.5 vCPU-hours."]}}